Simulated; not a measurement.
{"formula": "Cs2PbZr3O8", "space_group": "R3m", "property": "Bader charges", "method": {"name": "r²SCAN, with Bader's analysis of the density", "program": "our DFT code", "known_error": "In our tests on over 100 crystals, our DFT code's and VASP's mean charges of an element differed by 0.01 e in the median, and by about 0.3 e at most, in perchlorates, where our DFT code's match a calculation with all the electrons."}, "notes": ["Sites are numbered by element in the order of the structure's list, and are given only where an element's atoms differ by 0.05 e or more.", "A Bader charge is not an oxidation state: in a salt it's usually smaller, and in an alloy it also counts how the atoms share the space.", "Our own script averages the atoms' charges, and gives any maximum of the density on a bond between two like atoms of a non-metal or metalloid to those atoms.", "The values leave out spin–orbit coupling.", "The remaining notes are on the crystal's structure and ground state.", "The gap in r²SCAN is typically 20 to 30% too narrow, by our tests.", "With spin–orbit coupling a gap in r²SCAN is usually too narrow, so it needn't be nearer the real one than the gap without."], "values": {"mean_charges_e": {"Cs": 0.85, "Pb": 1.22, "Zr": 2.62, "O": -1.35}, "charges_of_unlike_sites_e": {"O1": -1.38, "O2": -1.38, "O3": -1.33, "O4": -1.34}, "mean_basin_volumes_Å3": {"Cs": 35.9, "Pb": 32.4, "Zr": 10.5, "O": 16.4}}, "structure": {"cell": {"a": 6.518, "c": 21.734}, "sites": [["Cs", "3a", 0, 0, 0], ["Cs", "3a", 0, 0, 0.3652], ["Pb", "3a", 0, 0, 0.5961], ["Zr", "9b", 0.1697, 0.8303, 0.8312], ["O", "3a", 0, 0, 0.2174], ["O", "3a", 0, 0, 0.7872], ["O", "9b", 0.1468, 0.8532, 0.1177], ["O", "9b", 0.176, 0.824, 0.5508]], "relaxed_in": "r²SCAN", "starting_structure": "a calculated one from the Alexandria database"}, "ground_state": {"method": "r²SCAN", "program": "our DFT code", "energy_above_hull_meV_per_atom": 50, "magnetic_order": "none"}, "run_times": {"this_property": ["Our DFT code, r²SCAN single point with Bader charges (14 atoms, 196 k-points): 24 s on 4 vCPUs (Intel Xeon)."]}}